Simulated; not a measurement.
{"title": "SiCl₂* → SiCl* + Cl*, bridging the two atoms of one dimer (Si and Si) on Si₀.₅Ge₀.₅(001)-2×1, strained to the lattice of Si (−2.0%)", "sort": "decomposition of an adsorbed fragment", "process": "epitaxy on Si₀.₅Ge₀.₅ from the vapour, or its doping, pretreatment or contamination", "equation": "SiCl₂* → SiCl* + Cl*", "surface": "Si₀.₅Ge₀.₅(001)-2×1, strained to the lattice of Si (−2.0%): rows of dimers, eight to a cell. It is clean but for the reacting site. The site is the two atoms of one dimer (Si and Si), which the group bridges. In the equation, * marks a group on the surface.", "series": [{"series": "decomposition of an adsorbed fragment, as the reaction changes (crystal: Si₀.₅Ge₀.₅; face: (001)-2×1; cover of the other sites: none; strain: that of growth on Si; bridging the two atoms of one dimer (Si and Si))", "what_changes": "the reaction", "here": "SiCl₂* → SiCl* + Cl*"}, {"series": "decomposition of an adsorbed fragment, as the crystal changes (reaction: SiCl₂* → SiCl* + Cl*; face: (001)-2×1; cover of the other sites: none; strain: that of growth on Si; bridging the two atoms of one dimer (Si and Si))", "what_changes": "the crystal", "here": "Si₀.₅Ge₀.₅"}, {"series": "decomposition of an adsorbed fragment, as the site changes (reaction: SiCl₂* → SiCl* + Cl*; crystal: Si₀.₅Ge₀.₅; face: (001)-2×1; cover of the other sites: none; strain: that of growth on Si)", "what_changes": "the site", "here": "bridging the two atoms of one dimer (Si and Si)"}], "method": {"slab": "The slab has 7 atomic layers, and was built, before its strain, at the weighted mean of the r²SCAN+rVV10 lattice constants of Si and Ge. Its atoms are in one fixed random arrangement, apart from the site's, and other arrangements would give other values. Its lowest two layers are held, as is the underside's ending of H. The top's reconstruction and cover were chosen, and weren't tested against others. For this record DFT relaxed all but the 64 held atoms of the slab's 147 (Ge₅₅Si₅₈H₃₂Cl₂), in a periodic cell of 15.37 by 15.37 Å at 90° (2.36 nm²) that is 25 Å high.", "dft": "Plane-wave PAW DFT in our DFT code, with a cutoff of 510 eV (around which the plane waves fade out), the single k-point (0.25, 0.25), Gaussian smearing of 0.02 eV and a dipole correction. Structures were converged on r²SCAN+rVV10's own forces, to 0.03 eV/Å unless a doubt says otherwise, by our optimiser, in which a learned potential only chooses the next point. Each energy is then a single point with a search for lower electronic states, magnetic ones included. The values in HSE06-D3(BJ), rev-vdW-DF2 and RPBE are such single points on r²SCAN+rVV10's structures, and not those methods' own minima or saddles. RPBE has no dispersion term, so can put a state that dispersion binds, as it does a large adsorbed molecule, far too high.", "search": "Paths were searched with the potential PET-MAD (PET-MAD-S 1.6, learned from r²SCAN without spin), with D3(BJ) added. From 4 choices of reacting atoms it relaxed 99 poses with the bonds half made, tried to climb from 7 of them to saddles, and drove the bonds from 10 other starts, and found 11 paths, repeats included. The choices were of these sorts: the group's Cl moves to a surface Ge atom that is two bonds from its site; the group's Cl moves to a surface Si atom that is two bonds from its site. 3 of the lowest paths were then tried in DFT. The record gives one that runs downhill from the gas if there is one, and otherwise the lowest, preferring those without side reactions. Each saddle has a negative curvature in DFT, and was followed down on both sides. A lower path, or another reaction altogether, may exist.", "zero_point_terms": "They are harmonic, from the vibrations of 9 atoms at and around the reacting bonds, with all the others held. Each is for r²SCAN+rVV10's own states, and needn't suit a method whose value is between others.", "warnings": "The optimiser's points go through the program's interface for dynamics, which can warn of a trajectory's energy whenever the search jumps to an unrelated structure. A real change of electronic state at a given structure shows against its single point, and is then listed as a doubt."}, "known_errors": ["This sort of step missed our check against measurements. Against a barrier that we estimated from the measured lifetime of SiH₃ on Si(001) and an assumed prefactor, with zero-point terms added and the lowest of our mechanisms, r²SCAN+rVV10 was 0.34 eV too low (36% of its size). On the same structures the error was 0.34 eV (37%) in HSE06-D3(BJ), 0.53 eV (56%) in rev-vdW-DF2, 0.40 eV (43%) in RPBE.", "In 94 random steps of this kind, a second search with two to four times the tries found a path more than 0.1 eV lower, or one with no barrier, in 6, where barriers averaged 1.0 eV. Six slower ones hadn't ended, and neither search can find a mechanism that wasn't among its routes.", "On our structures, mostly of non-metals, VASP's single points repeated 133 of r²SCAN+rVV10's barriers to 0.008 eV on average (1% of their mean size), and 159 reaction energies to 0.012 eV (1%). A finer k-mesh moved such values by under 0.01 eV on average (under 1%), and by 0.17 eV at most.", "Energies are electronic ones, extrapolated to no smearing, with no zero-point, thermal or entropy terms and no spin–orbit coupling. They hold for this slab and coverage, and the slab's size wasn't varied for this case."], "doubts": ["Some of these results are doubtful; see the notes after them."], "reacting_bonds": {"site_and_mechanism": "the group's Cl moves to a surface Si atom that is two bonds from its site", "bonds_to_form": ["Cl146–Si15"], "bonds_to_break": ["Si145–Cl146"]}, "outcome": "One saddle was found on the path.", "values": [{"quantity": "barrier", "definition": "The energy of the saddle less that of the surface before the step.", "eV": {"r²SCAN+rVV10": 0.55, "HSE06-D3(BJ)": 0.64, "rev-vdW-DF2": 0.35, "RPBE": 0.44}, "agreement": "The slab's 3 methods with dispersion span 0.29 eV, or 53% of r²SCAN+rVV10's value.", "zero_point_term_to_add_eV": {"r²SCAN+rVV10": -0.02}}, {"quantity": "reverse barrier", "definition": "The energy of the saddle less that of the path's end.", "eV": {"r²SCAN+rVV10": 0.52, "HSE06-D3(BJ)": 0.53, "rev-vdW-DF2": 0.49, "RPBE": 0.43}, "agreement": "The slab's 3 methods with dispersion span 0.04 eV, or 8% of r²SCAN+rVV10's value.", "zero_point_term_to_add_eV": {"r²SCAN+rVV10": -0.01}}, {"quantity": "reaction energy", "definition": "The energy of the path's end less that of the surface before the step. It's negative where the step releases energy. The product is the minimum in which this path ends, and may not be the lowest.", "eV": {"r²SCAN+rVV10": 0.03, "HSE06-D3(BJ)": 0.11, "rev-vdW-DF2": -0.14, "RPBE": 0.01}, "agreement": "The slab's 3 methods with dispersion disagree on the sign, and span 0.25 eV.", "zero_point_term_to_add_eV": {"r²SCAN+rVV10": -0.01}}, {"quantity": "reaction energy to the lowest product found", "definition": "The same equation's energy, to the lowest product of a separate search over sites and conformers, which a learned potential proposed and DFT relaxed. No path to that product was calculated. This case's series take this value. Its route or site, before it relaxed: the group's Cl moves to a surface Si atom that is two bonds from its site. In it Si15 is bonded to Cl146, Si31, Si27 and Ge16; Si145 is bonded to Cl147, Si12, Si11 and Ge16; Cl146 is bonded to Si15.", "eV": {"r²SCAN+rVV10": -0.06, "HSE06-D3(BJ)": 0.04, "rev-vdW-DF2": -0.13, "RPBE": -0.13}, "agreement": "The slab's 3 methods with dispersion disagree on the sign, and span 0.17 eV. RPBE, without dispersion, has the same sign as r²SCAN+rVV10."}], "rate_constants": {"about": "log₁₀ of rates in s⁻¹ over one saddle at one site, by harmonic transition-state theory. Each takes its method's energies, and r²SCAN+rVV10's quantum vibrations of the atoms that the zero-point terms cover, with those under 50 cm⁻¹ raised to that. The spread is that of the methods with dispersion. It isn't the whole error, since tunnelling, other paths, anharmonic motion and the other atoms' entropy are left out. None is given where a barrier is too low for the theory, or from a molecule that the method binds by under 3kT. They haven't been checked against measurements, and aren't rates of growth or etching.", "tables": [{"of": "From the surface before the step over the saddle.", "rates": [{"celsius": 400, "log10_per_second": {"r²SCAN+rVV10": 8.6, "HSE06-D3(BJ)": 7.9, "rev-vdW-DF2": 10.1, "RPBE": 9.4}, "spread_in_decades": 2.2}, {"celsius": 600, "log10_per_second": {"r²SCAN+rVV10": 9.6, "HSE06-D3(BJ)": 9.0, "rev-vdW-DF2": 10.7, "RPBE": 10.2}, "spread_in_decades": 1.7}, {"celsius": 800, "log10_per_second": {"r²SCAN+rVV10": 10.1, "HSE06-D3(BJ)": 9.7, "rev-vdW-DF2": 11.1, "RPBE": 10.7}, "spread_in_decades": 1.4}, {"celsius": 1000, "log10_per_second": {"r²SCAN+rVV10": 10.5, "HSE06-D3(BJ)": 10.2, "rev-vdW-DF2": 11.3, "RPBE": 11.0}, "spread_in_decades": 1.1}]}, {"of": "Backwards from the path's end over the saddle.", "rates": [{"celsius": 400, "log10_per_second": {"r²SCAN+rVV10": 8.4, "HSE06-D3(BJ)": 8.4, "rev-vdW-DF2": 8.7, "RPBE": 9.2}, "spread_in_decades": 0.3}, {"celsius": 600, "log10_per_second": {"r²SCAN+rVV10": 9.3, "HSE06-D3(BJ)": 9.3, "rev-vdW-DF2": 9.5, "RPBE": 9.9}, "spread_in_decades": 0.2}, {"celsius": 800, "log10_per_second": {"r²SCAN+rVV10": 9.9, "HSE06-D3(BJ)": 9.9, "rev-vdW-DF2": 10.1, "RPBE": 10.3}, "spread_in_decades": 0.2}, {"celsius": 1000, "log10_per_second": {"r²SCAN+rVV10": 10.3, "HSE06-D3(BJ)": 10.3, "rev-vdW-DF2": 10.4, "RPBE": 10.7}, "spread_in_decades": 0.1}]}]}, "notes": ["Some of this surface's bare mixed dimers have Si up, as a row's tilts were started alternating. ", "HSE06-D3(BJ)'s values are less sure, since the program warned of the surface before the step, the saddle and the path's end (dispersion reference change)."], "states": {"about": "All of these are r²SCAN+rVV10's, unless a key names another method. An atom's number is its place in the cell, and a bonded neighbour is any atom within about 1.3 times the sum of the covalent radii, which at a saddle can be a mere contact. Energies count from the surface before the step, with any arriving gas far away. An imaginary wavenumber is from DFT's curvature along a direction that the optimiser's model gave, so its size is a lower limit. Bader's charges are left out where their basins were doubtful, and on a slab with covalent bonds between like atoms, where their signs can mislead. Löwdin's are on another scale, and are too positive by the electrons that their orbitals miss, as their mean shows. A slab's gap and edges are those of the whole thin slab at its k-points, surface states and underside included, so they aren't the material's own. Those points omit Γ, so they can overstate even the slab's gap, and serve only to compare states. The dipole is the whole cell's, and is positive where its positive end is on top.", "in_order": [{"state": "the surface before the step", "is": "a minimum", "energy_eV": 0.0, "lengths_Å": {"Cl146–Si15": 3.81, "Si145–Cl146": 2.05}, "bonded_neighbours_Å": {"Si15": "Si31 2.37, Si27 2.38, Ge16 2.39", "Si145": "Cl146 2.05, Cl147 2.05, Si12 2.30, Si11 2.32", "Cl146": "Si145 2.05"}, "loewdin_charges_e": {"Si15": -0.1, "Si145": 0.7, "Cl146": -0.19, "mean of all atoms": 0.04}, "gap_eV": {"r²SCAN+rVV10": 0.82, "HSE06-D3(BJ)": 1.2}, "band_edges_from_the_vacuum_eV": {"r²SCAN+rVV10": {"highest_filled": -5.33, "lowest_empty": -4.51}, "HSE06-D3(BJ)": {"highest_filled": -5.49, "lowest_empty": -4.29}}, "dipole_e_Å": -0.3}, {"state": "the path's start", "is": "a minimum", "energy_eV": 0.0, "lengths_Å": {"Cl146–Si15": 4.14, "Si145–Cl146": 2.05}}, {"state": "the saddle", "is": "a saddle", "energy_eV": 0.55, "lengths_Å": {"Cl146–Si15": 2.23, "Si145–Cl146": 2.61}, "angles_deg": {"Si145–Cl146–Si15": 93}, "imaginary_wavenumber_per_cm": 86, "bonded_neighbours_Å": {"Si15": "Cl146 2.23, Si27 2.36, Si31 2.36, Ge16 2.46", "Si145": "Cl147 2.05, Cl146 2.61, Si11 2.28, Si12 2.37", "Cl146": "Si15 2.23, Si145 2.61"}, "loewdin_charges_e": {"Si15": 0.31, "Si145": 0.54, "Cl146": -0.15, "mean of all atoms": 0.04}, "gap_eV": {"r²SCAN+rVV10": 0.66, "HSE06-D3(BJ)": 1.0}, "dipole_e_Å": -0.19}, {"state": "the path's end", "is": "a minimum", "energy_eV": 0.03, "lengths_Å": {"Cl146–Si15": 2.09, "Si145–Cl146": 4.29}, "bonded_neighbours_Å": {"Si15": "Cl146 2.09, Si31 2.34, Si27 2.35, Ge16 2.49", "Si145": "Cl147 2.09, Si12 2.31, Si11 2.31", "Cl146": "Si15 2.09"}, "loewdin_charges_e": {"Si15": 0.38, "Si145": 0.36, "Cl146": -0.25, "mean of all atoms": 0.04}, "gap_eV": {"r²SCAN+rVV10": 0.48, "HSE06-D3(BJ)": 0.73}, "dipole_e_Å": -0.39}]}, "structures": {"about": "Positions in Å of the reacting groups and the atoms that hold them, with the vacuum along +z. The slab is periodic in its plane, so two bonded atoms may be printed a cell apart. The minima and saddles are r²SCAN+rVV10's.", "the path's start": "Si11 8.41 7.72 15.22; Si12 10.86 7.79 15.22; Si15 8.88 11.56 14.87; Ge16 11.14 11.63 15.68; Si27 7.83 9.64 14.05; Si31 7.82 13.43 14.01; Si145 9.64 7.80 17.18; Cl146 9.56 9.46 18.37; Cl147 9.68 6.11 18.34", "the saddle": "Si11 8.28 7.70 15.07; Si12 10.71 7.91 15.18; Si15 8.74 11.41 15.19; Ge16 11.16 11.58 15.63; Si27 7.86 9.66 13.89; Si31 7.82 13.32 14.14; Si145 9.26 8.43 16.99; Cl146 8.12 10.76 17.24; Cl147 9.11 7.71 18.90", "the path's end": "Si11 8.34 7.75 15.15; Si12 10.94 7.76 15.13; Si15 8.54 11.53 15.27; Ge16 11.00 11.54 15.67; Si27 7.83 9.70 13.98; Si31 7.84 13.36 14.00; Si145 9.66 7.84 17.05; Cl146 7.49 11.54 17.08; Cl147 9.61 6.00 18.02"}, "notes_on_the_results": {"doubts": ["The program warned of the lowest product in HSE06-D3(BJ) (dispersion reference change)."]}, "run_times": ["relaxations with the learned potential PET-MAD and D3(BJ) (147 atoms): 44 s on 8 vCPUs (Intel Xeon).", "r²SCAN+rVV10 relaxation in our DFT code, with the learned potential PET-MAD choosing the steps, 16 runs (147 to 149 atoms): 92 to 403 s each on 16 vCPUs (AMD EPYC, Intel Xeon).", "r²SCAN+rVV10 single point in our DFT code, with a search for lower electronic states, 18 runs (147 atoms): 130 to 522 s each on 16 vCPUs (AMD EPYC, Intel Xeon).", "search for the step's paths with the learned potential PET-MAD and D3(BJ) (147 atoms): 1,062 s on 16 vCPUs (AMD EPYC).", "r²SCAN+rVV10 search for saddles and their ends in our DFT code, with the learned potential PET-MAD choosing the steps (147 atoms): 2,745 s on 16 vCPUs (Intel Xeon).", "rev-vdW-DF2 single point in our DFT code, with a search for lower electronic states, 2 runs (147 atoms): 105 to 120 s each on 16 vCPUs (AMD EPYC).", "RPBE single point in our DFT code, with a search for lower electronic states, 2 runs (147 atoms): 98 to 104 s each on 16 vCPUs (AMD EPYC).", "HSE06-D3(BJ) single point in our DFT code, with a search for lower electronic states, 2 runs (147 atoms): 31 to 37 s each on one H100.", "rev-vdW-DF2 single points on 2 structures in our DFT code, with a search for lower electronic states (147 atoms): 197 s on 16 vCPUs (AMD EPYC).", "RPBE single points on 2 structures in our DFT code, with a search for lower electronic states (147 atoms): 175 s on 16 vCPUs (AMD EPYC).", "HSE06-D3(BJ) single points on 2 structures in our DFT code, with a search for lower electronic states (147 atoms): 78 s on one H100.", "r²SCAN+rVV10 force constants by finite differences in our DFT code, 3 runs (147 atoms): 833 to 1,030 s each on 16 vCPUs (AMD EPYC).", "search for the lowest product with the learned potential PET-MAD and D3(BJ) (147 atoms): 287 s on 16 vCPUs (AMD EPYC)."]}